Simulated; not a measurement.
{"formula": "GaAlO3", "space_group": "Pna2_1", "property": "surface energy and band edges", "of": {"face": "(0 1 1)", "terminations": ["O, with Ga at 0.48 Å beneath it as cut", "O, with Ga at 0.22 Å beneath it as cut"]}, "method": {"name": "r²SCAN on a slab", "program": "dft"}, "notes": ["The cut breaks 13.0 Ga–O (1.98 to 2.01 Å) and 9.8 Al–O (1.97 to 2.37 Å) bonds per nm², for the two new faces together.", "The slab's two sides differ, so its energy and stress are their means, and any pair of numbers is in the order of the terminations.", "The slab is bare and stoichiometric. A learned potential (PET-OMat) chose its cut.", "The remaining notes are on the crystal's structure and ground state.", "The gap in r²SCAN is typically 20 to 30% too narrow, by our tests."], "caution": "Some of these results are doubtful; see the notes after them.", "structure": {"cell": {"a": 4.94, "b": 8.513, "c": 9.063}, "sites": [["Ga", "4a", 0.1811, 0.1495, 0], ["Ga", "4a", 0.1848, 0.8421, 0.1862], ["Al", "4a", 0.1787, 0.4659, 0.2016], ["Al", "4a", 0.1888, 0.1576, 0.4093], ["O", "4a", 0.0175, 0.6793, 0.0592], ["O", "4a", 0.0301, 0.3359, 0.0597], ["O", "4a", 0.0372, 0.0126, 0.5605], ["O", "4a", 0.1491, 0.8308, 0.8223], ["O", "4a", 0.1511, 0.5073, 0.7909], ["O", "4a", 0.1685, 0.155, 0.7954]], "relaxed_in": "r²SCAN", "starting_structure": "a calculated one from the Materials Project", "slab": {"atoms": 120, "thickness_A": 18.6, "surface_cell": {"a": 4.94, "b": 12.43, "gamma": 90.0}}}, "values": {"mean_surface_energy_J_per_m2": null, "ionisation_energy_eV": null, "electron_affinity_eV": null}, "ground_state": {"method": "r²SCAN", "program": "dft", "energy_above_hull_meV_per_atom": 30, "magnetic_order": "none"}, "notes_on_the_results": {"notes": ["As cut, the slab has an electric field inside, from a polar cut or from charge that passes between its sides, and it wasn't relaxed. Another termination of this face needn't have one. Such a field tilts a slab's levels, and makes its energy depend on its thickness. So its figures are unreliable, and none is given as a value."], "on_the_method": {"known_error": "None applies, since it gives no value."}}, "run_times": {"this_property": ["The learned potential PET-OMat, first guess at the structure, which DFT may not use (40 atoms): 12 s on 4 vCPUs (AMD EPYC).", "The learned potential PET-OMat, screening and relaxations of candidate slabs, 5 runs: from 71 s (at most 128 atoms, 1 face) to 5.2 min (at most 128 atoms, 9 faces) on 16 vCPUs, summing to 17 min.", "r²SCAN single point, 14 runs: from 16 s (80 atoms, 6 k-points, cell with vacuum) to 13 min (200 atoms, 42 k-points, cell with vacuum) on 16 vCPUs (AMD EPYC), summing to 30 min.", "r²SCAN single point, 4 runs (40 atoms): from 27 s (45 k-points) to 36 s (36 k-points) on 4 vCPUs (AMD EPYC), summing to 2.1 min.", "r²SCAN relaxation in a fixed cell, 6 runs (cell with vacuum): from 36 s (80 atoms, 8 k-points, 6 steps) to 2.3 min (200 atoms, 4 k-points, 9 steps) on 16 vCPUs (AMD EPYC), summing to 7.6 min.", "r²SCAN single point with band energies, 3 runs (cell with vacuum): from 2.0 min (120 atoms, 15 k-points, bands at 18 k-points) to 5.0 min (200 atoms, 9 k-points, bands at 14 k-points) on 16 vCPUs (AMD EPYC), summing to 12 min.", "r²SCAN single point with band energies, 2 runs (40 atoms, bands at 1 k-point): 23 s (16 k-points) and 33 s (45 k-points) on 4 vCPUs (AMD EPYC).", "HSE06 single point with band energies (40 atoms, 16 k-points, bands at 1 k-point): 34 s on 16 vCPUs (AMD EPYC).", "HSE06 single point, 2 runs (cell with vacuum): 83 s (80 atoms, 6 k-points) and 2.4 min (120 atoms, 4 k-points) on 16 vCPUs (AMD EPYC).", "Together these used 19 vCPU-hours.", "These runs were for 5 cuts of its faces together."]}}